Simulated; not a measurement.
{"formula": "SrVO3", "space_group": "P2_1/m", "property": "pair of antisites", "of": {"defect": "Sr and V on each other's sites", "ends_as": "another defect, in which an exchanged atom lies far from the site that it was given", "charge": 0}, "method": {"name": "r²SCAN+U (U = 1 eV on V) supercell, relaxed in a fixed cell", "program": "dft", "known_error": "It wasn't checked against measurement; in our tests larger cells changed it by up to 0.52 eV, and may change it by more where the two atoms aren't neighbours or leave their sites."}, "notes": ["Two nearby atoms of unlike elements, from among Sr and V, were exchanged in a ferromagnetic supercell of 80 atoms that repeats every 10.9 Å, and all atoms were relaxed in the fixed cell.", "Only the neutral defect was calculated, though in a crystal with a gap a charged one may cost less.", "The remaining notes are on the crystal's structure and ground state.", "r²SCAN+U can choose the wrong magnetic order, or give one to a crystal that really has none.", "A U can give moments to a compound with one d electron that really has none, as it does the metal SrVO₃, and VO₂, whose ions really pair."], "caution": "Some of these results are doubtful; see the notes after them.", "values": {"energy_to_exchange_two_nearby_atoms_eV": 3.82}, "structure": {"cell": {"a": 5.842, "b": 4.006, "c": 6.907, "beta": 110.38}, "sites": [["Sr", "2e", 0.0145, 0.25, 0.2623], ["V", "2e", 0.4976, 0.25, 0.8392], ["O", "2e", 0.2082, 0.25, 0.6437], ["O", "2e", 0.5169, 0.25, 0.1178], ["O", "2e", 0.7943, 0.25, 0.8355]], "relaxed_in": "r²SCAN+U (U = 1 eV on V)", "starting_structure": "a calculated one from the Open Quantum Materials Database"}, "ground_state": {"method": "r²SCAN+U", "program": "dft", "energy_above_hull_meV_per_atom": 24, "magnetic_order": "ferromagnetic", "kind_of_order_is_decided_in_this_method": false}, "notes_on_the_results": {"notes": ["The cheapest pair is Sr–V (3.74 Å), whose exchange takes 3.82 eV.", "The exchanged Sr ends 0.9 Å from the site that it was given, so the energy is that of what the swap turns into, and not of a plain pair of antisites. The distances that shorten by 0.4 Å or more, to under 3.6 Å, are 2 O–V from 2.54 to 1.90 Å, 1 O–V from 2.48 to 2.04 Å, 1 O–V from 2.59 to 2.08 Å, 1 V–V from 3.46 to 2.93 Å, 1 Sr–V from 3.90 to 3.40 Å, 1 O–V from 2.72 to 2.16 Å and 10 more, which may include new bonds. In all, 1 V, 1 Sr and 2 O move by 0.8 to 1.2 Å.", "The exchanged atoms' moments: V +1.4 μB, against +0.8 on its own site. Each is counted in a sphere whose size follows the atom's shortest bond, so part of a change can come from that. The crystal's gap in r²SCAN+U is 1.13 eV, and the swap leaves no level deep in it, and no free electrons or holes. Its filled levels lie up to about 0.2 eV above the valence band.", "With a U, electrons can settle in several states. Those beside the swap weren't fully searched, and no start moved an electron between atoms, so a lower state may have been missed.", "One Sr lies 6.8 Å away, about as far as the supercell reaches, yet its bond to one O, which is 4.8 Å from the defect, goes from 2.77 to 2.92 Å. So the distortion may be that of the defect and its copies together, and a lone one's may differ. A learned potential (PET-OMat) gave DFT its first guesses, and found no other low minimum by pushing the atoms around this pair, leaving aside any in which it goes back. Also relaxed: Sr–V (3.46 Å) from its first guess, 0.55 eV higher; Sr–V (3.46 Å) from a pushed guess, 0.68 eV higher; Sr–V (3.39 Å), 0.97 eV higher.", "The remaining notes are on the crystal's structure and ground state.", "The crystal lies 24 meV per atom above another structure of this formula, one built by analogy with a form of CaVO₃, in space group Cmmm.", "Another structure of this formula, a measured one (COD 1512117) in space group Pm-3m, lies 12 meV per atom below the crystal.", "The magnetic order is undecided, since the lowest states are too close to rank with confidence.", "The gap depends on the order: in r²SCAN+U and on the same k-points, another state, with opposed spins and no net moment, has a gap that is 0.08 eV wider."]}, "run_times": {"this_property": ["The learned potential PET-OMat, relaxations of a supercell with an antisite pair (80 atoms, 3 defect positions): 1.9 min on 16 vCPUs (AMD EPYC).", "r²SCAN+U relaxation in a fixed cell, 5 runs (80 atoms, 9 k-points, spin-polarised): from 2.8 min (6 steps) to 9.1 min (26 steps) on 16 vCPUs (AMD EPYC), summing to 31 min.", "r²SCAN+U single point, 5 runs (80 atoms, spin-polarised): from 85 s to 1.8 min (both of those: 9 k-points) on 16 vCPUs (AMD EPYC), summing to 7.8 min.", "r²SCAN+U single point, 2 runs (10 atoms, spin-polarised): 14 s (72 k-points) and 16 s (144 k-points) on 4 vCPUs (AMD EPYC).", "Together these used 11 vCPU-hours.", "Its runs, timed or not, include those on the perfect crystal."]}}